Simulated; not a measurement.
{"reaction": "SF6 → SF5 + F", "what": "Loss of F from sulfur hexafluoride as a radical, in the gas", "about": "Each species is calculated as one uncharged molecule in vacuum, in its lowest form found, whatever its form in a real solid, liquid or vapour. Molecules are chosen to fill series, and some have never been made.", "series": ["Loss of F from MF6 as a radical, in the gas", "Loss of F from SFₙ as a radical, in the gas"], "method": {"program": "The DFT code, in Gaussian basis sets, with all electrons and scalar relativity (X2C).", "structures": "Shapes, conformers and spins were searched with the learned potential OrbMol-v2. The lowest few of each spin were then relaxed in PBE0-D3(BJ), which also gave the harmonic vibrations. That used x2c-TZVPPall on C and H, and the energies' basis on other atoms.", "energies": "Single points on those structures, each with a search for lower electronic states, in x2c-TZVPPall (quadruple zeta from K on) with added diffuse functions, and with no counterpoise correction. Open shells are unrestricted, and so is a singlet where that lowers it. Each species has the spin that is lowest in ωB97M-V, which is the main method. ωB97M(2) is a double hybrid.", "CCSD(T)": "On restricted Hartree–Fock orbitals, in x2c-TZVPPall, plus MP2's change on going to x2c-QZVPPall with added diffuse functions. Hf to Hg instead have cc-pwCVTZ-PP and cc-pwCVQZ-PP, with core potentials. The valence is correlated, with any shells just under it, and the rest is frozen. It isn't extrapolated to a complete basis.", "thermal_terms": "An ideal gas at 1 bar, of rigid rotors with PBE0-D3(BJ)'s unscaled harmonic vibrations. The entropy of modes under about 100 cm⁻¹ is damped by Grimme's formula. Only one conformer counts, so entropies and free energies of floppy molecules are rough. All the methods share these terms, and the spin–orbit shift.", "charges_and_bond_orders": "Intrinsic charges and spin populations come from the DFT code's own form of intrinsic atomic orbitals, and bond orders are Wiberg–Mayer indices in similar orbitals.", "spin_orbit_coupling": "Only degenerate radicals' first-order lowering is counted, from their PBE0 orbitals, or for a free atom from the DFT code's built-in PBE atom."}, "check_against_measurements": "This reaction counts as unchecked, as the check had too few cases like it. On 36 measured main-group bond enthalpies (nearly all to H, halogens or alkyls, and none of them to Ga or In), ωB97M-V is off by a mean of 10 kJ/mol (3.1%), and passes the marks that were set beforehand.", "check_of_the_search": "Of 139 random reactions that were searched again, with 2.5 times the effort and other random starts, 0 of 263 species and 2 of 32 saddles came out over 4 kJ/mol lower. The largest fall in a barrier was 41 kJ/mol (13%). The reaction enthalpies moved by a mean of 0.1 kJ/mol (0.04%). That leaves out 1 whose repeat hadn't ended.", "products_less_reactants": {"enthalpy_at_298_K_kJ_per_mol": {"ωB97M-V": 427.4, "PBE0-D3(BJ)": 407.3, "r²SCAN-D4": 407.2, "ωB97M(2)": 427.7, "CCSD(T)": 436.9}, "agreement": "The 5 values agree on its sign. They span 30 kJ/mol, or 7% of ωB97M-V's.", "its_parts_kJ_per_mol": {"ωB97M-V electronic energy": 438.1, "spin–orbit shift": -1.7, "PBE0-D3(BJ) zero-point energy": -15.3, "heating to 298 K": 6.2}, "PBE0-D3(BJ)_entropy_at_298_K_J_per_mol_K": 175, "ωB97M-V_Gibbs_energy_at_1_bar_kJ_per_mol": {"298 K": 375, "500 K": 339, "700 K": 303}, "D3(BJ)_dispersion's_part_of_PBE0's_value_kJ_per_mol": 2.5}, "the_broken_bond_in_PBE0-D3(BJ)": {"ligand": "F", "distances_Å": {"S–F": 1.566}, "bond_order": 0.63, "relaxed_force_constant_N_per_m": 482, "ligand's_intrinsic_charge_e": -0.46, "ligand's_Bader_charge_e": -0.69, "electronic_energy_to_part_the_unrelaxed_fragments_kJ_per_mol": 429, "their_relaxation_afterwards_kJ_per_mol": {"the rest": -12, "the ligand": 0}}, "ceilings_on_the_rate": {"method": "A rough ceiling, as no path was searched: the equilibrium constant, times the rate at which the two products would rejoin if every collision of hard spheres 5 Å across did so, and at most kT/h. A barrier to rejoining, a change of spin or the need to line up makes the real rate lower, perhaps by powers of ten. It's the forward rate alone, in the high-pressure limit, so a small molecule at a reactor's pressure can be far slower, and a surface far faster. The rates aren't checked against measurements, and an error of 10 kJ/mol changes one 8-fold at 300 °C. The methods share their entropies, whose error can be tenfold too, and isn't in the spread.", "200 °C": {"log10_of_the_rate_per_s": {"ωB97M-V": -28.0, "PBE0-D3(BJ)": -25.8, "r²SCAN-D4": -25.8, "ωB97M(2)": -28.0, "CCSD(T)": -29.0}, "spread_across_methods_in_powers_of_ten": 3.3, "in_ωB97M-V": {"set_by": "the products' parting", "ΔH_kJ_per_mol": 429, "log10_of_the_prefactor_of_exp(−ΔH/RT)_per_s": 19.4}}, "300 °C": {"log10_of_the_rate_per_s": {"ωB97M-V": -19.8, "PBE0-D3(BJ)": -17.9, "r²SCAN-D4": -17.9, "ωB97M(2)": -19.8, "CCSD(T)": -20.6}, "spread_across_methods_in_powers_of_ten": 2.7, "in_ωB97M-V": {"set_by": "the products' parting", "ΔH_kJ_per_mol": 430, "log10_of_the_prefactor_of_exp(−ΔH/RT)_per_s": 19.4}}, "400 °C": {"log10_of_the_rate_per_s": {"ωB97M-V": -14.0, "PBE0-D3(BJ)": -12.4, "r²SCAN-D4": -12.4, "ωB97M(2)": -14.0, "CCSD(T)": -14.7}, "spread_across_methods_in_powers_of_ten": 2.3, "in_ωB97M-V": {"set_by": "the products' parting", "ΔH_kJ_per_mol": 430, "log10_of_the_prefactor_of_exp(−ΔH/RT)_per_s": 19.4}}}, "species": [{"species": "SF6", "name": "sulfur hexafluoride", "formula": "F6S", "spin": "singlet", "starts_relaxed": {"by the learned potential": 16, "by DFT, until clearly higher": 3}, "in_PBE0-D3(BJ)": {"bonds_to_the_centre": [{"ligand": "F", "count": 6, "distances_Å": {"S–F": 1.566}, "bond_order": 0.63, "relaxed_force_constant_N_per_m": 482, "ligand's_intrinsic_charge_e": -0.46}], "angles_degrees": {"F–S–F": [90, 180]}, "centre's_charge_e": {"intrinsic": 2.75, "Bader": 4.13}, "dipole_moment_D": 0.0, "highest_filled_level_eV": -12.38, "orbital_gap_eV": 11.0, "zero_point_energy_kJ_per_mol": 55.7, "entropy_at_298_K_J_per_mol_K": 292, "strongest_harmonic_infrared_bands_[cm⁻¹,km/mol]": [[607, 76], [952, 1234]], "atoms_Å": "S 0.000 0.000 0.000; F 0.533 1.466 0.145; F 0.601 -0.357 1.402; F -0.533 -1.466 -0.145; F -0.601 0.357 -1.402; F -1.345 0.421 0.684; F 1.345 -0.420 -0.684"}}, {"species": "SF5", "name": "sulfur pentafluoride", "formula": "F5S", "spin": "doublet", "⟨S²⟩_in_ωB97M-V": 0.753, "starts_relaxed": {"by the learned potential": 16, "by DFT, until clearly higher": 3}, "in_PBE0-D3(BJ)": {"bonds_to_the_centre": [{"ligand": "F", "count": 4, "distances_Å": {"S–F": 1.605}, "bond_order": 0.65, "relaxed_force_constant_N_per_m": 366, "ligand's_intrinsic_charge_e": -0.46}, {"ligand": "F", "count": 1, "distances_Å": {"S–F": 1.544}, "bond_order": 0.68, "relaxed_force_constant_N_per_m": 528, "ligand's_intrinsic_charge_e": -0.44}], "angles_degrees": {"F–S–F": [90, 92, 177]}, "centre's_charge_e": {"intrinsic": 2.29, "Bader": 3.28}, "centre's_intrinsic_spin_population": 0.53, "dipole_moment_D": 0.26, "highest_filled_level_eV": -8.92, "orbital_gap_eV": 4.47, "zero_point_energy_kJ_per_mol": 40.4, "entropy_at_298_K_J_per_mol_K": 309, "strongest_harmonic_infrared_bands_[cm⁻¹,km/mol]": [[518, 3], [544, 27], [638, 11], [828, 932], [897, 143]], "atoms_Å": "S 0.000 0.000 0.000; F -1.091 -1.127 -0.342; F 1.027 -0.685 -1.026; F 1.056 1.178 0.268; F -1.061 0.737 0.952; F 0.554 -0.828 1.180"}}, {"species": "F", "name": "fluorine atom", "formula": "F", "smiles": "[F]", "spin": "doublet", "⟨S²⟩_in_ωB97M-V": 0.752}], "run_times": ["search over shapes, conformers and spins, with the learned potential OrbMol-v2, 2 runs (6 to 7 atoms): 16 to 17 s each on 4 vCPUs (AMD EPYC, Intel Xeon).", "PBE0-D3(BJ) relaxations and vibrations, in the DFT code, 3 runs (1 to 7 atoms): 4 to 97 s each on 4 vCPUs (AMD EPYC).", "single points in four functionals, with PBE0's charges and bond orders, in the DFT code, 3 runs (1 to 7 atoms): 3 to 25 s each on 4 vCPUs (AMD EPYC).", "CCSD(T) in a triple-zeta basis, and MP2 in a quadruple-zeta one, in the DFT code, 2 runs (6 to 7 atoms): 34 to 90 s each on 8 vCPUs (AMD EPYC).", "CCSD(T) in a triple-zeta basis, and MP2 in a quadruple-zeta one, in the DFT code (1 atoms): 4 s on 4 vCPUs (AMD EPYC).", "PBE0-D3(BJ) single points of the two unrelaxed fragments, in the DFT code (6 atoms): 4 s on 4 vCPUs (AMD EPYC)."]}